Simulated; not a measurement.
{"material": "amorphous Ge₅Te₈₀Se₁₅", "nominal_atomic_percent": {"Ge": 5.0, "Se": 15.0, "Te": 80.0}, "how_its_cells_were_made": "A learned potential (a NEP) cooled 6 melts of about 100 atoms (starting temperature 1200 K) at 0.7 K/ps, under 0.3 GPa, and another, PET-MAD, annealed them. VASP, in r²SCAN+rVV10 without spin, then relaxed each glass's atoms and volume at 0 K. The melts were cooled under a load, which was chosen to bring six trial glasses near their measured densities. So fast a quench leaves more disorder than a real glass has, and the composition may really crystallise or unmix.", "cell": "Number 2 of 6. One cell's values scatter about the glass's.", "atoms_in_the_cell": {"Ge": 5, "Se": 15, "Te": 80}, "structure": {"method": "A learned potential's quench, last relaxed in r²SCAN+rVV10 by our DFT code.", "cubic_cell_side_angstrom": 15.258, "positions_angstrom": {"Ge": [[14.88, 0.39, 1.45], [2.55, 4.86, 13.4], [2.4, 1.97, 0.05], [11.59, 10.41, 13.29], [6.09, 11.28, 5.64]], "Se": [[3.65, 3.97, 0.06], [2.7, 3.27, 11.67], [0.67, 2.51, 1.59], [1.99, 6.68, 7.82], [6.46, 11.61, 3.3], [11.14, 15.05, 5.75], [1.05, 14.09, 2.65], [7.06, 9.59, 9.05], [11.94, 8.12, 13.92], [4.28, 9.76, 5.26], [0.28, 1.44, 7.38], [13.72, 11.4, 13.57], [3.87, 6.76, 12.82], [12.81, 0.6, 2.58], [14.82, 14.85, 14.5]], "Te": [[8.58, 8.64, 11.2], [2.82, 8.73, 0.09], [4.02, 0.11, 0.98], [1.97, 13.15, 5.98], [11.84, 4.26, 7.12], [5.87, 15.17, 5.08], [10.57, 0.0, 10.13], [3.38, 1.17, 5.03], [13.38, 7.88, 5.31], [10.01, 7.27, 4.49], [8.68, 8.17, 1.1], [10.18, 4.06, 10.21], [5.34, 5.9, 10.33], [6.48, 3.69, 12.57], [5.45, 13.34, 7.16], [12.2, 9.58, 7.28], [11.16, 3.46, 4.58], [9.44, 7.34, 13.7], [3.91, 13.61, 11.95], [0.06, 2.19, 5.0], [14.76, 13.15, 4.69], [13.43, 12.11, 7.41], [6.99, 5.24, 8.03], [11.4, 9.49, 1.74], [1.43, 12.75, 0.15], [13.32, 5.2, 2.27], [0.1, 9.2, 3.9], [2.57, 10.72, 1.95], [0.13, 14.15, 9.98], [2.61, 5.37, 3.75], [4.53, 5.27, 5.85], [5.64, 8.66, 0.7], [4.12, 7.89, 8.71], [9.77, 13.03, 6.58], [6.45, 4.99, 3.36], [10.61, 10.81, 10.87], [8.59, 12.96, 2.78], [7.25, 14.36, 14.51], [1.26, 1.45, 13.0], [0.01, 5.42, 13.89], [12.04, 6.0, 10.62], [2.47, 10.64, 6.93], [6.11, 10.18, 13.55], [5.28, 1.72, 9.64], [11.75, 4.69, 0.08], [10.87, 0.48, 14.29], [13.5, 2.0, 10.79], [14.19, 10.62, 1.8], [6.58, 0.08, 11.47], [11.58, 14.05, 1.22], [12.36, 13.38, 11.11], [12.88, 2.33, 14.34], [0.34, 6.58, 1.17], [5.51, 11.64, 10.54], [7.54, 2.52, 8.26], [13.02, 1.19, 8.13], [15.22, 8.03, 8.66], [2.98, 9.73, 10.94], [9.89, 11.52, 14.93], [1.7, 11.87, 12.54], [0.19, 11.44, 9.19], [6.22, 6.05, 14.24], [8.23, 5.01, 1.07], [8.2, 10.09, 6.77], [8.74, 12.84, 12.72], [0.7, 7.9, 11.32], [3.44, 2.99, 7.09], [9.35, 1.46, 4.94], [14.78, 9.2, 14.65], [5.71, 1.86, 2.34], [14.5, 4.5, 10.57], [7.28, 7.45, 4.43], [10.47, 6.84, 7.17], [8.43, 13.98, 8.9], [9.19, 3.21, 12.71], [0.29, 4.99, 5.17], [8.02, 2.13, 0.83], [10.45, 11.21, 3.81], [5.11, 12.41, 14.76], [2.82, 14.73, 9.49]]}}, "density": {"method": "The volume that VASP's r²SCAN+rVV10 gave after the learned potential's quench.", "known_error": "It was about 4% under the measured density in 32 chalcogenide glasses and films.", "g_per_cm3": 5.5}, "thermal_conductivity": {"method": "Calculated by the harmonic theory of Allen and Feldman, in r²SCAN+rVV10 without spin, by our plane-wave PAW DFT code. That relaxed the cell's atoms again at its volume, to 0.003 eV/Å, and found its force constants by perturbation theory, at 300 eV and Γ. They were interpolated to 4×4×4 wavevectors. The long-ranged forces of the Born charges are left out in this cell, where the filled and empty levels at that k-point, which may be a defect's, lie within 0.5 eV, and the levels there are smeared by 0.05 eV. A mode's diffusivity sums its couplings to the others by the heat flux, and we gave that sum's delta function a Gaussian's standard deviation of 0.26 meV, which is four spacings of the lower half of the modes. The modes have Bose–Einstein statistics, and the structure is frozen at every temperature. Anharmonicity, the long free paths of sound waves, any electrons' heat and a film's interfaces are left out.", "known_error": "It usually reads low, and it failed its check on changes. For about 35 chalcogenide glasses and films at room temperature, it gave a median of about 0.75 of the measured value, and 0.6 to 1.15 for eight in ten. Most bulk selenides read about 0.7, as did Ge₂Sb₂Te₅, the best-measured film, while one laboratory's films and two Te-rich glasses mostly read high. It followed the changes among bulk Ge–Ga–Se glasses, but among like tellurides it did worse than assuming none. Other temperatures are unchecked, and many such glasses soften or crystallise below 600 K.", "cautions": ["Some of these results are doubtful; see the notes after them."], "at_300_k_w_per_m_k": 0.132, "along_x_y_and_z_at_300_k_w_per_m_k": [0.142, 0.128, 0.126], "by_temperature_w_per_m_k": {"100 K": 0.125, "150 K": 0.129, "200 K": 0.131, "250 K": 0.131, "300 K": 0.132, "400 K": 0.132, "500 K": 0.132, "600 K": 0.132}, "notes_on_the_results": {"cautions": ["In this cell, some interpolated modes away from Γ are imaginary, and are left out."]}}, "run_times": ["r²SCAN+rVV10 relaxation, perturbation theory and Allen–Feldman sums in our DFT code (100 atoms): 3,293 s on 16 vCPUs (AMD EPYC)."]}